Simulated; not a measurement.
{"formula": "Ti6Rh5Au", "space_group": "Immm", "property": "orbital make-up of the electronic states", "method": {"name": "r²SCAN, with Löwdin's projections of the states", "program": "our DFT code", "known_error": "In our tests on 61 crystals, our DFT code and VASP agreed within 0.05 eV on a centre and 1 point on a share nine times in ten, but another choice of orbitals often changes a share by 10 to 60% of itself, and typically moves a centre by 0.1 eV, or by 0.3 for an early metal's d and 0.7 for a metal's p."}, "notes": ["Our DFT code projects the states on free atoms' orbitals, made orthogonal by Löwdin's method, and our own script averages over energy, so counts and shares are approximate.", "A shell's centre is the mean energy of the middle 80% of its filled states, over all its element's atoms, and its marks are the means around their 10% and 90% points. Its count includes its share of the bonds, so a formally empty shell has one too.", "Energies are from the Fermi level, and states are counted down to −12 eV, or −17 for Ti 3d. A shell may have gaps between its marks, so its centre is a mean and needn't be a level. Weight in a distant band can pull a mark far out, and the centre too.", "Densities of states are of both spins, and are converged to about 5%, except beside narrow peaks and in dips. Those at the Fermi level are averaged over about 0.1 eV, so beside a steep edge they take in its tail.", "The rest of the states lies in shells that aren't named, such as most elements' outer s, or in no orbital, as between the atoms. Most metals' empty p shells aren't projected on, so their neighbours' counts and shares take in part of that weight.", "These states are calculated without spin–orbit coupling, which would split Au 5d."], "caution": "The crystal's structure or ground state is in some doubt; see the notes after the results.", "values": {"filled_shells": {"Ti 3d": {"electrons_per_atom": 2.8, "centre_eV": -2.22, "lower_mark_eV": -4.8, "upper_mark_eV": -0.2}, "Rh 4d": {"electrons_per_atom": 8.3, "centre_eV": -3.22, "lower_mark_eV": -4.7, "upper_mark_eV": -1.7}, "Au 5d": {"electrons_per_atom": 9.5, "centre_eV": -5.8, "lower_mark_eV": -6.2, "upper_mark_eV": -3.6}}, "states_at_the_fermi_level_per_eV_per_atom": 0.91, "mean_states_per_eV_per_atom_in_ranges_from_the_fermi_level": {"−1.5 to 0 eV": 0.68, "−0.3 to 0 eV": 0.87, "0 to 0.3 eV": 0.83, "0 to 1.5 eV": 1.21}, "shares_at_the_fermi_level_percent": {"Ti 3d": 68, "Rh 4d": 18, "Au 5d": 1, "the rest": 13}, "states_at_the_fermi_level_per_eV_per_atom_of_its_element": {"Ti 3d": 1.23, "Rh 4d": 0.4, "Au 5d": 0.13}}, "structure": {"cell": {"a": 4.101, "b": 7.156, "c": 12.29}, "sites": [["Ti", "4g", 0, 0.2347, 0], ["Ti", "8l", 0, 0.2572, 0.3304], ["Rh", "2b", 0, 0.5, 0.5], ["Rh", "4i", 0, 0, 0.1696], ["Rh", "4j", 0.5, 0, 0.3372], ["Au", "2c", 0.5, 0.5, 0]], "relaxed_in": "r²SCAN", "starting_structure": "a calculated one from the Alexandria database"}, "ground_state": {"method": "r²SCAN", "program": "our DFT code", "energy_above_hull_meV_per_atom": 48, "magnetic_order": "antiferromagnetic"}, "notes_on_the_results": {"notes": ["Within 1.5 eV of the Fermi level the density of states, per eV and atom and averaged over about 0.1 eV, is highest (1.63) at +1.40 eV. Within 1.5 eV of the Fermi level it is lowest (0.49) at −1.25 eV.", "The remaining notes are on the crystal's structure and ground state.", "DFT often gives a metal weak moments that the real one lacks, so this one's may not be real."]}, "run_times": {"this_property": ["Our DFT code, r²SCAN single point with density of states (24 atoms, 135 k-points, 864-point k-mesh for the density of states, spin-polarised): 3.4 min on 16 vCPUs (Intel Xeon)."]}}